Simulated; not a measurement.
{"material": "amorphous Ti₀.₆Al₀.₄O₁.₈ on Ge", "family": "amorphous insulators on silicon, germanium and other cubic channels", "design": {"channel": "Ge", "host": "Ti", "guest": "Al", "share": 0.4, "nitrogen": 0}, "what": "one periodic stack of amorphous Ti₀.₆Al₀.₄O₁.₈ and Ge(001), with two interfaces", "formula": "Al20Ti30Ge88O106", "method": "A stack is periodic, with two abrupt interfaces on Ge(001), and has no native oxide, interlayer, hydrogen or fixed charge. The insulator has just enough extra anions to take the electrons of the faces' cut bonds. The insulator was melted and quenched between the faces by the learned potential PET-MAD, with every mass set to 25 u, under restraints that keep the channel whole, its back bonds free of anions, the anions apart and the film unpolarised. Then r²SCAN relaxed it for up to about eight steps at one k-point, with the channel's inner planes held, and lined up the two sides by the potentials at their atoms. The insulator's edges are medians over 6 cells of the glass alone, which PET-MAD quenched and r²SCAN relaxed. They are from PBE0 with 1/ε∞ of exact exchange, in one snapshot of PET-MAD's zero-point and 300 K vibrations. The channel's edges are HSE06's at r²SCAN's lattice, with the valence edge raised as spin–orbit coupling raises r²SCAN's. The code is our DFT code, but for the channel's lattice and spin–orbit shift and the glass's ε∞, which are VASP's.", "check_against_measurements": {"summary": "This method failed its check, against internal photoemission from one group on 12 channels and photoemission from seven groups on silicon. Between channels, a change in the insulator's conduction edge over the channel's valence edge was 0.68 eV off (root mean square), where 0.5 was allowed and predicting no change gives 0.70. A change of insulator was 0.69 eV off for electrons, against 0.64, and 0.87 for holes, against 0.92. Without silica, both were about twice as far off as predicting no change. Against internal photoemission, the conduction edges of insulators other than silica lay 0.5 eV too low on silicon, on average, and 0.5 eV too high on germanium. Barriers for holes were 0.7 eV too high on average, and Al₂O₃'s and HfO₂'s on silicon 0.9 to 2.3 eV too high. Nine of the alloy channels weren't compared, SiGe among them. The channel's gap, which the barrier for electrons subtracts, is unchecked, as are the density, the permittivity and the bonds.", "properties": {}}, "caveats": ["The potential feels no long-range field, and it sets where the ions near the interface end up, and so the interface's dipole. Melting eight pairs again in r²SCAN moved their mean barriers by up to 0.7 eV, and the standard errors leave that out.", "A stack has a gap if r²SCAN gives it over 0.3 eV at its one k-point. The others are averaged in, and the mean is unsound if they are the majority.", "By our own rule, a cell is partly crystallised if its cations' strongest Bragg peak is over half a perfect crystal's. Glassy ones have 0.15 to 0.4 of it, and some lie between.", "The hybrid's gaps of these glasses can miss those of real films by about 2 eV either way. Silica's is 9.9 eV against a measured 8.9 (Afanas'ev and Stesmans, 2000)."], "this_stack": {"electron_barrier_ev": 1.099, "hole_barrier_ev": 3.628, "r2scan_gap_at_one_k_point_ev": 0.576}, "mean_of_all_stacks": {"electron_barrier_ev": 1.26, "hole_barrier_ev": 3.468, "percent_with_a_gap": 100.0}, "partly_crystallised": false, "strongest_bragg_peak_of_the_cations": 0.204, "mean_atom_of_the_channel_faces": {"bonds_to_insulator_anions": 2.062, "bonds_to_insulator_cations": 0.062, "bonds_along_the_face": 0.0, "share_with_under_four_bonds": 0.0}, "largest_force_left_ev_angstrom": 0.229, "quench_ps": 14.4, "structure_from_learned_potential": {"lattice_angstrom": [[11.361, 0.0, 0.0], [0.0, 11.361, 0.0], [0.0, 0.0, 31.205]], "sites_fractional": [["Ge", 0.0296, 0.0172, 0.4814], ["Ge", 0.2359, 0.2283, 0.459], ["Ge", 0.9878, 0.4762, 0.4559], ["Ge", 0.2866, 0.7864, 0.4586], ["Ge", 0.5017, 0.9846, 0.4483], ["Ge", 0.7713, 0.2695, 0.4639], ["Ge", 0.5116, 0.5084, 0.4562], ["Ge", 0.7323, 0.7189, 0.4506], ["Ge", 0.131, 0.37, 0.4115], ["Ge", 0.3763, 0.1257, 0.4104], ["Ge", 0.119, 0.8827, 0.4169], ["Ge", 0.3746, 0.629, 0.4119], ["Ge", 0.6293, 0.3692, 0.4127], ["Ge", 0.882, 0.1106, 0.4199], ["Ge", 0.629, 0.8639, 0.405], ["Ge", 0.8819, 0.6162, 0.4089], ["Ge", 0.9976, 0.2442, 0.3679], ["Ge", 0.2469, 0.9982, 0.3661], ["Ge", 0.005, 0.7526, 0.3667], ["Ge", 0.2503, 0.5014, 0.3664], ["Ge", 0.5008, 0.2509, 0.3657], ["Ge", 0.7545, 0.0024, 0.3665], ["Ge", 0.4969, 0.7445, 0.3627], ["Ge", 0.7494, 0.4966, 0.3647], ["Ge", 0.125, 0.125, 0.3186], ["Ge", 0.375, 0.375, 0.3186], ["Ge", 0.125, 0.625, 0.3186], ["Ge", 0.375, 0.875, 0.3186], ["Ge", 0.625, 0.125, 0.3186], ["Ge", 0.875, 0.375, 0.3186], ["Ge", 0.625, 0.625, 0.3186], ["Ge", 0.875, 0.875, 0.3186], ["Ge", 0.0, 0.0, 0.2731], ["Ge", 0.25, 0.25, 0.2731], ["Ge", 0.0, 0.5, 0.2731], ["Ge", 0.25, 0.75, 0.2731], ["Ge", 0.5, 0.0, 0.2731], ["Ge", 0.75, 0.25, 0.2731], ["Ge", 0.5, 0.5, 0.2731], ["Ge", 0.75, 0.75, 0.2731], ["Ge", 0.125, 0.375, 0.2275], ["Ge", 0.375, 0.125, 0.2275], ["Ge", 0.125, 0.875, 0.2275], ["Ge", 0.375, 0.625, 0.2275], ["Ge", 0.625, 0.375, 0.2275], ["Ge", 0.875, 0.125, 0.2275], ["Ge", 0.625, 0.875, 0.2275], ["Ge", 0.875, 0.625, 0.2275], ["Ge", 0.0, 0.25, 0.182], ["Ge", 0.25, 0.0, 0.182], ["Ge", 0.0, 0.75, 0.182], ["Ge", 0.25, 0.5, 0.182], ["Ge", 0.5, 0.25, 0.182], ["Ge", 0.75, 0.0, 0.182], ["Ge", 0.5, 0.75, 0.182], ["Ge", 0.75, 0.5, 0.182], ["Ge", 0.125, 0.125, 0.1365], ["Ge", 0.375, 0.375, 0.1365], ["Ge", 0.125, 0.625, 0.1365], ["Ge", 0.375, 0.875, 0.1365], ["Ge", 0.625, 0.125, 0.1365], ["Ge", 0.875, 0.375, 0.1365], ["Ge", 0.625, 0.625, 0.1365], ["Ge", 0.875, 0.875, 0.1365], ["Ge", 0.9961, 0.0033, 0.0895], ["Ge", 0.2523, 0.2507, 0.0891], ["Ge", 0.9971, 0.4993, 0.0897], ["Ge", 0.2477, 0.7558, 0.0901], ["Ge", 0.4913, 0.0034, 0.0919], ["Ge", 0.7544, 0.2519, 0.0906], ["Ge", 0.4965, 0.5008, 0.0905], ["Ge", 0.7539, 0.7482, 0.0909], ["Ge", 0.1244, 0.3759, 0.0453], ["Ge", 0.3749, 0.1244, 0.0418], ["Ge", 0.1188, 0.8776, 0.0435], ["Ge", 0.3727, 0.6309, 0.046], ["Ge", 0.6267, 0.3766, 0.0471], ["Ge", 0.884, 0.1383, 0.0426], ["Ge", 0.6226, 0.8792, 0.0521], ["Ge", 0.8741, 0.6233, 0.0424], ["Ge", 0.0236, 0.2503, 0.9922], ["Ge", 0.2197, 0.0228, 0.9975], ["Ge", 0.0237, 0.7245, 0.9972], ["Ge", 0.2322, 0.5199, 0.0027], ["Ge", 0.539, 0.2215, 0.0023], ["Ge", 0.7378, 0.0122, 0.0096], ["Ge", 0.5215, 0.7412, 0.0045], ["Ge", 0.7267, 0.5153, 0.9987], ["Ti", 0.3711, 0.7496, 0.5582], ["O", 0.4051, 0.5976, 0.5793], ["Ti", 0.3193, 0.2407, 0.6573], ["O", 0.46, 0.4506, 0.5054], ["O", 0.7447, 0.4868, 0.87], ["Al", 0.8357, 0.8376, 0.9309], ["O", 0.7702, 0.439, 0.9542], ["O", 0.1005, 0.3366, 0.5723], ["Al", 0.8356, 0.0973, 0.7599], ["Ti", 0.7479, 0.6014, 0.746], ["O", 0.7294, 0.7387, 0.5855], ["Ti", 0.4631, 0.5067, 0.7749], ["O", 0.5031, 0.1111, 0.5601], ["Al", 0.976, 0.2159, 0.8401], ["Ti", 0.416, 0.6183, 0.6438], ["O", 0.1921, 0.3508, 0.6568], ["O", 0.2677, 0.7631, 0.7906], ["O", 0.1903, 0.7522, 0.5839], ["Al", 0.0185, 0.4668, 0.5528], ["O", 0.6709, 0.1065, 0.7665], ["O", 0.7088, 0.2524, 0.5191], ["O", 0.9192, 0.7517, 0.8584], ["O", 0.3942, 0.8956, 0.4736], ["O", 0.5259, 0.7597, 0.5396], ["O", 0.1065, 0.1421, 0.4625], ["Ti", 0.4019, 0.0321, 0.5997], ["Ti", 0.2352, 0.4618, 0.7031], ["O", 0.2565, 0.1922, 0.8039], ["O", 0.133, 0.6237, 0.978], ["Ti", 0.471, 0.8596, 0.6682], ["O", 0.9855, 0.3353, 0.9491], ["O", 0.2893, 0.7183, 0.5094], ["O", 0.3576, 0.8669, 0.7187], ["O", 0.82, 0.4576, 0.7387], ["O", 0.4837, 0.1837, 0.6574], ["O", 0.6207, 0.6303, 0.984], ["O", 0.3053, 0.4477, 0.9624], ["O", 0.063, 0.5374, 0.6029], ["Al", 0.02, 0.6768, 0.8956], ["O", 0.2033, 0.9944, 0.7626], ["Al", 0.2595, 0.9896, 0.7051], ["O", 0.1938, 0.3643, 0.7465], ["O", 0.3519, 0.9867, 0.656], ["O", 0.8483, 0.949, 0.7371], ["O", 0.1031, 0.9595, 0.6904], ["O", 0.934, 0.5498, 0.8968], ["O", 0.5278, 0.498, 0.6413], ["Ti", 0.631, 0.7795, 0.8028], ["Ti", 0.7252, 0.3341, 0.7469], ["Ti", 0.7381, 0.3653, 0.5761], ["O", 0.2329, 0.4238, 0.8322], ["O", 0.9618, 0.3394, 0.6556], ["O", 0.006, 0.333, 0.8087], ["Al", 0.7464, 0.2032, 0.8512], ["O", 0.3843, 0.3687, 0.6865], ["Ti", 0.5491, 0.0687, 0.803], ["O", 0.406, 0.3499, 0.7728], ["Ti", 0.4743, 0.4496, 0.5638], ["Al", 0.0765, 0.3937, 0.6258], ["O", 0.4585, 0.6952, 0.6943], ["O", 0.8717, 0.4373, 0.5663], ["Ti", 0.5636, 0.3445, 0.6507], ["O", 0.4525, 0.1722, 0.8358], ["O", 0.8779, 0.378, 0.4771], ["O", 0.7463, 0.9996, 0.5718], ["O", 0.6063, 0.5015, 0.7502], ["Ti", 0.3751, 0.9122, 0.9116], ["O", 0.0467, 0.7777, 0.7487], ["O", 0.8689, 0.273, 0.8783], ["O", 0.463, 0.0388, 0.9157], ["O", 0.5008, 0.5403, 0.9163], ["O", 0.8223, 0.2179, 0.7199], ["Ti", 0.5538, 0.6851, 0.9089], ["O", 0.8442, 0.6818, 0.7079], ["O", 0.5101, 0.9054, 0.8075], ["Ti", 0.891, 0.923, 0.8415], ["O", 0.0313, 0.9482, 0.5948], ["Al", 0.3828, 0.8152, 0.8252], ["O", 0.9752, 0.762, 0.9431], ["O", 0.9949, 0.1007, 0.7594], ["O", 0.3888, 0.3117, 0.8893], ["O", 0.0496, 0.5265, 0.5039], ["O", 0.6351, 0.2886, 0.8837], ["O", 0.123, 0.1325, 0.9772], ["O", 0.8563, 0.1106, 0.8213], ["Ti", 0.7894, 0.6373, 0.8636], ["O", 0.4704, 0.6908, 0.7882], ["O", 0.3143, 0.9301, 0.5678], ["O", 0.2831, 0.1628, 0.6027], ["O", 0.1203, 0.9243, 0.5119], ["O", 0.7716, 0.7513, 0.5039], ["O", 0.2661, 0.1548, 0.704], ["O", 0.4473, 0.1236, 0.7529], ["Ti", 0.5118, 0.1823, 0.8907], ["Ti", 0.0448, 0.9581, 0.7492], ["Ti", 0.6599, 0.672, 0.538], ["O", 0.7738, 0.6423, 0.8005], ["Ti", 0.1149, 0.7233, 0.8078], ["O", 0.7479, 0.8785, 0.8198], ["O", 0.0867, 0.5413, 0.6999], ["O", 0.4929, 0.4581, 0.8314], ["Al", 0.1546, 0.8935, 0.5647], ["O", 0.3476, 0.3757, 0.5855], ["O", 0.4081, 0.7728, 0.6231], ["Ti", 0.1904, 0.0439, 0.8224], ["O", 0.0816, 0.578, 0.7915], ["O", 0.0456, 0.9145, 0.814], ["Ti", 0.6412, 0.1029, 0.5371], ["O", 0.6341, 0.7943, 0.6617], ["O", 0.3289, 0.5644, 0.7416], ["O", 0.6369, 0.0886, 0.8548], ["O", 0.8259, 0.213, 0.5923], ["O", 0.9445, 0.0817, 0.526], ["Al", 0.5537, 0.1328, 0.7111], ["O", 0.4846, 0.7962, 0.9519], ["O", 0.4267, 0.7731, 0.8783], ["O", 0.3001, 0.9443, 0.8532], ["O", 0.2597, 0.593, 0.6532], ["O", 0.87, 0.9535, 0.8955], ["O", 0.9321, 0.0877, 0.6446], ["Ti", 0.3488, 0.3254, 0.8315], ["O", 0.2647, 0.937, 0.9523], ["Al", 0.993, 0.9283, 0.6498], ["O", 0.829, 0.8922, 0.652], ["O", 0.62, 0.6826, 0.8527], ["O", 0.6485, 0.5119, 0.5575], ["O", 0.5697, 0.3228, 0.5896], ["Al", 0.3682, 0.7222, 0.7428], ["O", 0.5423, 0.9459, 0.6156], ["Ti", 0.897, 0.0681, 0.5803], ["O", 0.6625, 0.7655, 0.7449], ["Al", 0.1158, 0.4246, 0.7937], ["O", 0.608, 0.039, 0.4866], ["Ti", 0.0052, 0.6766, 0.7063], ["Al", 0.2461, 0.2769, 0.5637], ["O", 0.0886, 0.1173, 0.8558], ["O", 0.2787, 0.2476, 0.5114], ["O", 0.0419, 0.7556, 0.6558], ["Al", 0.8771, 0.405, 0.9138], ["O", 0.6075, 0.9854, 0.6997], ["O", 0.1432, 0.7062, 0.8651], ["Ti", 0.7296, 0.8748, 0.7047], ["Ti", 0.6971, 0.8684, 0.6134], ["Al", 0.6326, 0.407, 0.8467], ["O", 0.7349, 0.7246, 0.9147], ["O", 0.7045, 0.3147, 0.8068], ["Al", 0.138, 0.6613, 0.6236], ["O", 0.7282, 0.3481, 0.642], ["O", 0.4981, 0.2827, 0.9531], ["O", 0.6394, 0.1121, 0.9827], ["O", 0.8008, 0.9014, 0.9789], ["Ti", 0.8578, 0.2319, 0.6564], ["Al", 0.3164, 0.2293, 0.7519], ["O", 0.6063, 0.285, 0.7101], ["O", 0.6246, 0.6119, 0.4739], ["Al", 0.4234, 0.4098, 0.9316]]}, "structure_after_r2scan": {"lattice_angstrom": [[11.361, 0.0, 0.0], [0.0, 11.361, 0.0], [0.0, 0.0, 31.205]], "sites_fractional": [["Ge", 0.0195, 0.022, 0.4753], ["Ge", 0.2329, 0.2285, 0.4571], ["Ge", 0.9853, 0.4755, 0.4525], ["Ge", 0.2806, 0.7868, 0.4523], ["Ge", 0.4969, 0.9831, 0.446], ["Ge", 0.7659, 0.2712, 0.4609], ["Ge", 0.5085, 0.5088, 0.4538], ["Ge", 0.7299, 0.7189, 0.4496], ["Ge", 0.1294, 0.3694, 0.4099], ["Ge", 0.3747, 0.1268, 0.4096], ["Ge", 0.1158, 0.8876, 0.4149], ["Ge", 0.3726, 0.6276, 0.4104], ["Ge", 0.6255, 0.3708, 0.4114], ["Ge", 0.8741, 0.1126, 0.4201], ["Ge", 0.6281, 0.8638, 0.4049], ["Ge", 0.8811, 0.6196, 0.4082], ["Ge", 0.9954, 0.2423, 0.3673], ["Ge", 0.2473, 0.9979, 0.3648], ["Ge", 0.0056, 0.7541, 0.3652], ["Ge", 0.2492, 0.4999, 0.3647], ["Ge", 0.4998, 0.2505, 0.3644], ["Ge", 0.7537, 0.0014, 0.3656], ["Ge", 0.4971, 0.7437, 0.362], ["Ge", 0.7489, 0.4978, 0.3641], ["Ge", 0.125, 0.125, 0.3186], ["Ge", 0.375, 0.375, 0.3186], ["Ge", 0.125, 0.625, 0.3186], ["Ge", 0.375, 0.875, 0.3186], ["Ge", 0.625, 0.125, 0.3186], ["Ge", 0.875, 0.375, 0.3186], ["Ge", 0.625, 0.625, 0.3186], ["Ge", 0.875, 0.875, 0.3186], ["Ge", 0.0, 0.0, 0.2731], ["Ge", 0.25, 0.25, 0.2731], ["Ge", 0.0, 0.5, 0.2731], ["Ge", 0.25, 0.75, 0.2731], ["Ge", 0.5, 0.0, 0.2731], ["Ge", 0.75, 0.25, 0.2731], ["Ge", 0.5, 0.5, 0.2731], ["Ge", 0.75, 0.75, 0.2731], ["Ge", 0.125, 0.375, 0.2275], ["Ge", 0.375, 0.125, 0.2275], ["Ge", 0.125, 0.875, 0.2275], ["Ge", 0.375, 0.625, 0.2275], ["Ge", 0.625, 0.375, 0.2275], ["Ge", 0.875, 0.125, 0.2275], ["Ge", 0.625, 0.875, 0.2275], ["Ge", 0.875, 0.625, 0.2275], ["Ge", 0.0, 0.25, 0.182], ["Ge", 0.25, 0.0, 0.182], ["Ge", 0.0, 0.75, 0.182], ["Ge", 0.25, 0.5, 0.182], ["Ge", 0.5, 0.25, 0.182], ["Ge", 0.75, 0.0, 0.182], ["Ge", 0.5, 0.75, 0.182], ["Ge", 0.75, 0.5, 0.182], ["Ge", 0.125, 0.125, 0.1365], ["Ge", 0.375, 0.375, 0.1365], ["Ge", 0.125, 0.625, 0.1365], ["Ge", 0.375, 0.875, 0.1365], ["Ge", 0.625, 0.125, 0.1365], ["Ge", 0.875, 0.375, 0.1365], ["Ge", 0.625, 0.625, 0.1365], ["Ge", 0.875, 0.875, 0.1365], ["Ge", 0.9943, 0.0046, 0.0895], ["Ge", 0.2514, 0.2527, 0.0894], ["Ge", 0.996, 0.5011, 0.0895], ["Ge", 0.2467, 0.7567, 0.0898], ["Ge", 0.4902, 0.0043, 0.0918], ["Ge", 0.7517, 0.2552, 0.0901], ["Ge", 0.4951, 0.5024, 0.0902], ["Ge", 0.7528, 0.7496, 0.0907], ["Ge", 0.1256, 0.3797, 0.0448], ["Ge", 0.3739, 0.1277, 0.0411], ["Ge", 0.1173, 0.8797, 0.0426], ["Ge", 0.3724, 0.6335, 0.0442], ["Ge", 0.6241, 0.3805, 0.0449], ["Ge", 0.8822, 0.1412, 0.0422], ["Ge", 0.6227, 0.8821, 0.0513], ["Ge", 0.8715, 0.625, 0.0408], ["Ge", 0.0238, 0.2533, 0.993], ["Ge", 0.2168, 0.0284, 0.9982], ["Ge", 0.0224, 0.7267, 0.996], ["Ge", 0.2319, 0.5226, 0.0006], ["Ge", 0.5344, 0.2266, 0.0], ["Ge", 0.734, 0.0188, 0.009], ["Ge", 0.5227, 0.7449, 0.0037], ["Ge", 0.7234, 0.5202, 0.9962], ["Ti", 0.353, 0.7405, 0.5524], ["O", 0.3787, 0.5884, 0.5735], ["Ti", 0.3169, 0.2558, 0.6527], ["O", 0.4565, 0.4507, 0.5035], ["O", 0.7401, 0.4956, 0.8653], ["Al", 0.834, 0.8421, 0.9303], ["O", 0.7659, 0.4475, 0.9507], ["O", 0.0993, 0.3419, 0.5704], ["Al", 0.8448, 0.1072, 0.7603], ["Ti", 0.7425, 0.6099, 0.7417], ["O", 0.7022, 0.747, 0.5852], ["Ti", 0.4643, 0.5057, 0.767], ["O", 0.4885, 0.1133, 0.5571], ["Al", 0.9752, 0.2248, 0.8414], ["Ti", 0.4015, 0.6085, 0.6385], ["O", 0.1827, 0.3532, 0.6563], ["O", 0.2799, 0.7649, 0.7907], ["O", 0.176, 0.7534, 0.5791], ["Al", 0.0151, 0.4693, 0.5497], ["O", 0.6837, 0.0952, 0.7701], ["O", 0.7033, 0.2532, 0.5162], ["O", 0.92, 0.7516, 0.8538], ["O", 0.3853, 0.8962, 0.4694], ["O", 0.5071, 0.7511, 0.5341], ["O", 0.0995, 0.1524, 0.4643], ["Ti", 0.3865, 0.0315, 0.5948], ["Ti", 0.2234, 0.4684, 0.7018], ["O", 0.2603, 0.1934, 0.8008], ["O", 0.1298, 0.6253, 0.9761], ["Ti", 0.4552, 0.8485, 0.6612], ["O", 0.9855, 0.3396, 0.9497], ["O", 0.273, 0.7189, 0.5035], ["O", 0.3535, 0.8626, 0.7141], ["O", 0.8238, 0.4703, 0.7376], ["O", 0.4799, 0.1936, 0.6532], ["O", 0.6179, 0.6358, 0.9793], ["O", 0.3005, 0.4526, 0.9582], ["O", 0.0523, 0.5411, 0.6002], ["Al", 0.0179, 0.6796, 0.8938], ["O", 0.2093, 0.9989, 0.7594], ["Al", 0.2586, 0.992, 0.7016], ["O", 0.1728, 0.3818, 0.7442], ["O", 0.3454, 0.9829, 0.6521], ["O", 0.8641, 0.959, 0.7356], ["O", 0.1016, 0.9673, 0.6879], ["O", 0.9336, 0.552, 0.8945], ["O", 0.5245, 0.5021, 0.6287], ["Ti", 0.6263, 0.7831, 0.7993], ["Ti", 0.7275, 0.3465, 0.7441], ["Ti", 0.7367, 0.3652, 0.5727], ["O", 0.2354, 0.4293, 0.8283], ["O", 0.9537, 0.3438, 0.652], ["O", 0.0028, 0.3431, 0.8106], ["Al", 0.7472, 0.2085, 0.8504], ["O", 0.3828, 0.3891, 0.6785], ["Ti", 0.5595, 0.0678, 0.8022], ["O", 0.3993, 0.3467, 0.765], ["Ti", 0.4709, 0.4487, 0.5618], ["Al", 0.0708, 0.399, 0.6236], ["O", 0.4507, 0.6881, 0.6876], ["O", 0.8674, 0.4394, 0.5608], ["Ti", 0.5616, 0.3508, 0.6458], ["O", 0.4627, 0.182, 0.8304], ["O", 0.8722, 0.3801, 0.4725], ["O", 0.7351, 0.0066, 0.5709], ["O", 0.6091, 0.4977, 0.7411], ["Ti", 0.3802, 0.9162, 0.9153], ["O", 0.0533, 0.7847, 0.7475], ["O", 0.8666, 0.28, 0.8788], ["O", 0.4609, 0.0474, 0.9135], ["O", 0.4966, 0.545, 0.9121], ["O", 0.8243, 0.2267, 0.7204], ["Ti", 0.5516, 0.6899, 0.9073], ["O", 0.8425, 0.6888, 0.7053], ["O", 0.5045, 0.905, 0.8056], ["Ti", 0.8905, 0.9198, 0.8395], ["O", 0.0237, 0.9544, 0.592], ["Al", 0.3717, 0.8394, 0.8279], ["O", 0.972, 0.7643, 0.9413], ["O", 0.0051, 0.1112, 0.7604], ["O", 0.3908, 0.3193, 0.8843], ["O", 0.0481, 0.5254, 0.5006], ["O", 0.6338, 0.2968, 0.8801], ["O", 0.1224, 0.137, 0.976], ["O", 0.8603, 0.1209, 0.821], ["Ti", 0.784, 0.6439, 0.8606], ["O", 0.4881, 0.6769, 0.7773], ["O", 0.2992, 0.9318, 0.563], ["O", 0.2715, 0.162, 0.601], ["O", 0.1003, 0.9237, 0.5077], ["O", 0.7623, 0.7521, 0.5036], ["O", 0.2753, 0.1602, 0.7007], ["O", 0.463, 0.1154, 0.7476], ["Ti", 0.5117, 0.1898, 0.8878], ["Ti", 0.0478, 0.9668, 0.7476], ["Ti", 0.6472, 0.6735, 0.5358], ["O", 0.7607, 0.6476, 0.7969], ["Ti", 0.1203, 0.7305, 0.807], ["O", 0.7453, 0.8813, 0.8186], ["O", 0.0767, 0.5513, 0.6966], ["O", 0.4937, 0.4572, 0.8234], ["Al", 0.1404, 0.8947, 0.5599], ["O", 0.3493, 0.3648, 0.5876], ["O", 0.397, 0.7629, 0.6168], ["Ti", 0.1848, 0.0519, 0.8211], ["O", 0.081, 0.5873, 0.7917], ["O", 0.0485, 0.9219, 0.8123], ["Ti", 0.6301, 0.1073, 0.5354], ["O", 0.6231, 0.8176, 0.6639], ["O", 0.3233, 0.568, 0.7387], ["O", 0.6391, 0.0923, 0.856], ["O", 0.8213, 0.2174, 0.5906], ["O", 0.9328, 0.0832, 0.5234], ["Al", 0.5555, 0.1441, 0.7028], ["O", 0.4854, 0.8043, 0.9509], ["O", 0.4225, 0.7835, 0.8777], ["O", 0.2936, 0.9586, 0.8528], ["O", 0.245, 0.5952, 0.649], ["O", 0.8729, 0.9526, 0.8931], ["O", 0.9269, 0.0936, 0.6432], ["Ti", 0.3514, 0.3318, 0.8262], ["O", 0.2646, 0.9418, 0.9529], ["Al", 0.9896, 0.936, 0.6476], ["O", 0.8289, 0.8934, 0.6494], ["O", 0.6138, 0.6903, 0.8511], ["O", 0.6409, 0.5136, 0.5538], ["O", 0.5703, 0.3194, 0.5854], ["Al", 0.3713, 0.7224, 0.7406], ["O", 0.5274, 0.9421, 0.6106], ["Ti", 0.8904, 0.0712, 0.5771], ["O", 0.6685, 0.7884, 0.7424], ["Al", 0.1107, 0.4331, 0.7935], ["O", 0.6002, 0.0379, 0.4859], ["Ti", 0.0027, 0.6878, 0.7048], ["Al", 0.2426, 0.2776, 0.5617], ["O", 0.091, 0.1291, 0.8555], ["O", 0.2786, 0.254, 0.5093], ["O", 0.038, 0.764, 0.6534], ["Al", 0.8806, 0.4097, 0.9145], ["O", 0.6533, 0.0297, 0.6904], ["O", 0.1427, 0.7157, 0.8643], ["Ti", 0.7375, 0.898, 0.7021], ["Ti", 0.6847, 0.8793, 0.6126], ["Al", 0.6315, 0.4119, 0.8424], ["O", 0.7346, 0.731, 0.9116], ["O", 0.7055, 0.3187, 0.8032], ["Al", 0.126, 0.6663, 0.6204], ["O", 0.725, 0.3585, 0.6379], ["O", 0.4951, 0.2866, 0.9496], ["O", 0.6359, 0.1176, 0.9812], ["O", 0.794, 0.9109, 0.976], ["Ti", 0.8516, 0.2349, 0.6545], ["Al", 0.3341, 0.2066, 0.751], ["O", 0.6106, 0.2907, 0.7053], ["O", 0.6202, 0.613, 0.4712], ["Al", 0.4201, 0.4139, 0.9284]]}, "definitions": "The barrier for holes is the channel's valence edge less the insulator's, and that for electrons is the insulator's conduction edge less the channel's. By our own rule, the glass's valence edge passes over one filled level for every 20 anions, which in oxides usually puts it 0.2 to 0.7 eV under the highest, and with nitrogen can put it further. Its conduction edge passes over up to as many empty levels that are spread over fewer than ten atoms.", "run_times": ["r²SCAN and HSE06 on the channel's crystal in our DFT code (8 atoms): 44 s on 16 vCPUs (Intel Xeon).", "melt, quench and vibrations of the glass with PET-MAD, 6 runs (112 atoms): 2,667 to 2,996 s each on 4 vCPUs (AMD EPYC).", "r²SCAN relaxation of the glass in our DFT code, 6 runs (112 atoms): 187 to 575 s each on 16 vCPUs (AMD EPYC, Intel Xeon).", "levels of the glass in our DFT code, once with HSE06 and twice with dielectric-dependent PBE0, 6 runs (112 atoms): 313 to 1,207 s each on 16 vCPUs (AMD EPYC, Intel Xeon).", "melt and quench of the insulator on the channel with PET-MAD, 10 runs (244 atoms): 1,110 to 1,631 s each on 16 vCPUs (AMD EPYC, Intel Xeon).", "r²SCAN relaxation of the stack in our DFT code, 10 runs (244 atoms): 225 to 374 s each on 16 vCPUs (AMD EPYC, Intel Xeon)."]}